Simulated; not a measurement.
{"step": "NH3* + Cl* → NH2* + HCl*", "face": "Mo₅Si₃(110)", "about": "Part of a network of reactions for the thermal atomic layer deposition of Mo5Si3 on itself. The slab was cut from the crystal at rev-vdW-DF2's lattice (a = 9.661, c = 4.905 Å), and is 6.8 Å thick, with its lowest 39% of atoms held and Si outermost. In rev-vdW-DF2 it had the lowest surface energy of 18 endings of 3 low-index faces that aren't polar, each in its smallest cell, at chemical potentials midway between those of the film's equilibria with its two neighbouring solids. In rev-vdW-DF2's tests of this slab with Cl, CO and an adatom, a finer k-mesh than the energies' moved an energy of adsorption by up to 0.01 eV (0.7%), a wider cell (where the site was the same) by 0.010 eV (0.5%), and more held layers by 0.11 eV (5.8%), where the percentages are of those energies' mean size.", "method": "Plane-wave PAW DFT in our DFT code. rev-vdW-DF2 made the structures and vibrations, from starts that learned potentials proposed, and r²SCAN+rVV10, optB88-vdW and RPBE are single points on those structures. optB88-vdW is close kin to rev-vdW-DF2, so their agreement shows little, and RPBE has no dispersion, so it binds large fragments too weakly. A star marks what is adsorbed. Each fragment is alone in its cell on a clean face, where a film that grows is crowded and rough. Energies are electronic, with no zero-point energy unless they say so. The slab is Mo30Si24, with its lowest 21 atoms held, in a cell of 1.01 nm² by 22.5 Å, with a dipole correction. Its k-mesh is 2×2 shifted for structures and 3×3 for energies, which are extrapolated from a Gaussian smearing of 0.2 eV. Each energy had a search for lower electronic states. rev-vdW-DF2's also tested for a magnet, and the other methods have spin only where it found one. Wavenumbers are with the slab held still, so by the reduced mass the stretch of a bond to one of its atoms is too low, by up to about half where that atom is much the lighter. Reactants and products are each at their lowest found, and apart, from runs that aren't among those timed here. Atoms count as bonded within 1.22 times the sum of their covalent radii plus 0.1 Å, and hollows of different stacking aren't told apart.", "search": "The learned potential PET-MAD began 18 scans and 40 guesses with the bonds half made, and refined the lowest, which it also tried at 24 other places. Another learned potential climbed from 32 copies of the lowest tops. DFT tried 2 of the lowest paths, and a lower one may exist. Moves between sites and conformers are taken to be faster than the step. One calculator jumped between all these structures, which is the likely cause of any warning on its trajectory's energy.", "known_errors": ["Against 15 barriers of small molecules on Ru, Rh, Ir and NiAl, derived from measurements (three are those of functionals that match molecular beams, one of them RPBE), the mean absolute error was 0.41 eV (46% of the mean size) in rev-vdW-DF2, 0.50 (55%) in r²SCAN+rVV10, 0.35 (39%) in optB88-vdW and 0.16 (18%) in RPBE. On average rev-vdW-DF2 put the 7 from the gas 0.56 eV (77%) too low, the 5 splittings on the surface 0.29 eV (31%) too low and the 3 recombinations 0.28 eV (22%) too high. In rev-vdW-DF2, 29 differences between them of over 0.2 eV (0.87 on average) were 58% off, and 86% had the right sign. So rev-vdW-DF2 missed our pass mark (0.2 eV and 25%, with differences under 50% off and 85% right in sign). RPBE met it. Trends between faces are barely tested. No measured case had a halogen, a precursor or a large ligand, or was on Mo or a silicide.", "A random 162 steps were searched again on PET-MAD alone, about three times as hard and from another seed. In rev-vdW-DF2 its top was over 0.1 eV lower (about 14% of a typical barrier) in 24, and that much higher in 11. Only 10 of the lower ones were converged saddles that lead to the products, and those were at most 0.5 eV lower.", "As a test of the program alone, VASP made r²SCAN+rVV10 single points on the same structures for 1099 steps of smaller fragments without spin. Its barriers differed from our DFT code's by a mean 0.004 eV (0.6% of their mean size), and by at most 0.03."], "outcome": "The top is a saddle that was converged on DFT's forces, with a negative curvature along its mode. DFT relaxations from its two sides gave the structures before and after it. Those could stop at 0.05 eV/Å, so either may be a shelf and no true minimum.", "top_above_the_reactants_eV": {"rev-vdW-DF2": 1.56, "r²SCAN+rVV10": 1.65, "optB88-vdW": 1.58, "RPBE": 1.48, "range": "0.17 eV, 11% of their mean size (0.09 eV without RPBE)"}, "reaction_energy_eV": {"rev-vdW-DF2": 1.05, "r²SCAN+rVV10": 1.16, "optB88-vdW": 1.04, "RPBE": 0.85, "range": "0.31 eV, 30% of their mean size (0.12 eV without RPBE)", "signs": "agree"}, "rates": {"about": "By transition-state theory, at kT/h over the highest in free energy of the top and the two sides, with no tunnelling, diffusion or count of equivalent paths. Where two fragments meet, a constant is per site, and is to be multiplied by both coverages. The adsorbate's atoms vibrate harmonically on a rigid slab, with imaginary modes and those under 50 cm⁻¹ raised to that, which understates the entropy of what is loosely bound.", "°C": [200, 300, 400], "forward": {"rev-vdW-DF2_zero_point_change_to_the_top_eV": -0.18, "rev-vdW-DF2_prefactor_over_the_top_at_300_°C_per_s": "3.0e+12", "log10_rate_constant_per_s": {"rev-vdW-DF2": [-2.2, 0.3, 2.2], "r²SCAN+rVV10": [-3.2, -0.5, 1.5], "optB88-vdW": [-2.5, 0.2, 2.0], "RPBE": [-1.5, 1.0, 2.7], "range": [1.7, 1.5, 1.2], "range_without_RPBE": [1.0, 0.8, 0.7]}}, "backward": {"rev-vdW-DF2_zero_point_change_to_the_top_eV": -0.04, "rev-vdW-DF2_prefactor_over_the_top_at_300_°C_per_s": "8.3e+11", "log10_rate_constant_per_s": {"rev-vdW-DF2": [7.0, 7.8, 8.4], "r²SCAN+rVV10": [7.1, 7.9, 8.5], "optB88-vdW": [6.6, 7.5, 8.2], "RPBE": [5.6, 6.7, 7.4], "range": [1.5, 1.2, 1.1], "range_without_RPBE": [0.5, 0.4, 0.3]}}}, "in_rev-vdW-DF2": {"apart": {"NH3*": "N to 1 Mo", "Cl*": "Cl to 2 Mo", "HCl*": "no bond to the slab", "NH2*": "N to 2 Mo"}, "along_the_path": {"before": {"eV_against_the_top_on_the_structures_mesh": -1.05, "parting_N1–H4_Å": 1.03, "forming_H4–Cl5_Å": 2.3, "bonded": "N to 1 Mo; Cl to 1 Si"}, "top": {"eV_against_the_top_on_the_structures_mesh": 0.0, "parting_N1–H4_Å": 1.43, "forming_H4–Cl5_Å": 1.5, "bonded": "N to 2 Mo"}, "after": {"eV_against_the_top_on_the_structures_mesh": -0.51, "parting_N1–H4_Å": 3.13, "forming_H4–Cl5_Å": 1.32, "bonded": "N to 2 Mo"}}, "at_the_top": {"bonds_to_the_slab_Å": {"N1–Mo(s)": [2.26, 2.31]}, "own_bonds_Å": {"N1–H2": 1.03, "N1–H3": 1.03, "H4–Cl5": 1.5}, "bader_charge_e": -0.53, "bader_charges_e": {"N1": -1.18, "H2": 0.38, "H3": 0.37, "H4": 0.41, "Cl5": -0.51}, "work_function_eV": {"clean": 4.92, "with_it": 4.91}, "d_band_centre_of_the_bonded_atoms_when_clean_eV": -0.32, "largest_move_of_a_slab_atom_Å": 0.15, "wavenumbers_cm-1": "740i 47 100 137 191 342 522 606 737 778 1149 1201 1499 3311 3402", "structure_Å": "N1 0.00 0.00 0.98; H2 -0.19 0.93 1.39; H3 0.74 -0.44 1.54; H4 -1.15 -0.47 1.69; Cl5 -2.35 -0.77 2.53; Mo(s) 1.00 0.92 -0.88; Mo(s) -0.76 -0.97 -0.91"}}, "run_times": ["a search for a fragment's poses with the learned potential PET-MAD (58 atoms): 68 s on 16 vCPUs (Intel Xeon).", "a search for a step's saddles with the learned potential PET-MAD (59 atoms): 550 s on 16 vCPUs (AMD EPYC).", "rev-vdW-DF2 search for a saddle and its ends in our DFT code, with the learned potential PET-MAD choosing the steps, 2 runs (59 atoms): 398 to 403 s each on 16 vCPUs (Intel Xeon).", "rev-vdW-DF2 relaxation of a slab in our DFT code (54 atoms): 20 s on 16 vCPUs (AMD EPYC).", "rev-vdW-DF2 single point on a slab in our DFT code, with a search for lower electronic states, 3 runs (54 to 59 atoms): 14 to 235 s each on 16 vCPUs (AMD EPYC, Intel Xeon).", "r²SCAN+rVV10 single point on a slab in our DFT code, with a search for lower electronic states, 2 runs (54 to 59 atoms): 71 to 105 s each on 16 vCPUs (AMD EPYC, Intel Xeon).", "optB88-vdW single point on a slab in our DFT code, with a search for lower electronic states, 2 runs (54 to 59 atoms): 19 to 24 s each on 16 vCPUs (AMD EPYC).", "RPBE single point on a slab in our DFT code, with a search for lower electronic states, 2 runs (54 to 59 atoms): 16 to 24 s each on 16 vCPUs (AMD EPYC).", "searches for saddles and their ends with a learned potential, and not DFT (59 atoms): 52 s on one shared H100.", "rev-vdW-DF2 force constants of an adsorbate by finite differences in our DFT code (59 atoms): 699 s on 16 vCPUs (Intel Xeon)."]}